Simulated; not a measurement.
{"step": "Al(C2H5)3* → Al(C2H5)2* + C2H5*", "covered_by": "F*, 10 in the cell, or 9.9 a nm²", "face": "RhAl(110)", "about": "Part of a network of reactions for the thermal atomic layer deposition of RhAl on itself. The slab was cut from the crystal at rev-vdW-DF2's lattice (a = 2.990 Å), and is 6.4 Å thick, with its lowest 50% of atoms held and Al and Rh outermost. In rev-vdW-DF2 it had the lowest surface energy of 8 endings of 5 low-index faces that aren't polar, each in its smallest cell, at chemical potentials midway between those of the film's equilibria with its two neighbouring solids. In rev-vdW-DF2's tests of this slab with Cl, CO and an adatom, a finer k-mesh than the energies' moved an energy of adsorption by up to 0.04 eV (2.3%), a wider cell (where the site was the same) by 0.009 eV (0.5%), and more held layers by 0.06 eV (3.7%), where the percentages are of those energies' mean size.", "method": "Plane-wave PAW DFT in our DFT code. rev-vdW-DF2 made the structures and vibrations, from starts that learned potentials proposed, and r²SCAN+rVV10, optB88-vdW and RPBE are single points on those structures. optB88-vdW is close kin to rev-vdW-DF2, so their agreement shows little. RPBE has no dispersion, so it binds large fragments too weakly, to the slab and to each other. A star marks what is adsorbed. Energies are electronic, with no zero-point energy unless they say so. PET-MAD ran with D3 dispersion. The slab is Al32Rh32, with its lowest 32 atoms held, in a cell of 1.01 nm² by 27.5 Å, with a dipole correction. Its k-mesh is 2×2 shifted for structures and 3×3 for energies, which are extrapolated from a Gaussian smearing of 0.2 eV. Each energy had a search for lower electronic states. rev-vdW-DF2's also tested for a magnet, and the other methods have spin only where it found one. In a bond or a structure the slab's atoms are marked (s) and the layer's (l), and z is from the slab's highest atom under the layer alone. Atoms count as bonded within 1.22 times the sum of their covalent radii plus 0.1 Å, and hollows of different stacking aren't told apart. Wavenumbers are with the slab held still, so by the reduced mass the stretch of a bond to one of its atoms is too low, by up to about half where that atom is much the lighter. The layer is held still too, so the stretch of a heavy atom's bond to one of its light atoms can be several times too low. The layer's copies are spectators, and whatever the equation names is added to them. Every structure has that same count, which stay whole on the slab but are arranged anew, and its energy is taken against the layer alone, as its own search arranged it, which needn't be the lowest way. What is added can squeeze the spectators into the rest of a small cell, which can cost more than on a wide face at this coverage. Only a metal atom that is added, bare or in a complex, may bond to spectators, and not if one of its ligands is their like. Any other bond to one counts as another species, and so as another step. Whether such a layer would form, or last at a process's temperature, isn't tested here. Each reactant and product is at its lowest found, in a cell of its own with the whole layer. But Al(C2H5)3* was sought by landing the free molecule, so a lower form may lie behind a barrier. A path may pass through such a form, and the values still count from the given one.", "the_layer_alone_in_rev-vdW-DF2": {"copies_by_their_bonds": {"F to 2 Al": 6, "F to 1 Al": 3, "F to 1 Al and 1 Rh": 1}, "it_rebuilds_the_face": "It moves atoms of the slab by up to about 1.8 Å."}, "search": "The learned potential PET-MAD began 18 scans and 40 guesses with the bonds half made, tried tops in 112 further arrangements of the spectators, and refined the lowest. DFT tried 2 of its lowest paths, and a lower one may exist. Moves between sites, of the spectators too, are taken to be faster than the step.", "known_errors": ["Against 15 barriers of small molecules on Ru, Rh, Ir and NiAl, derived from measurements (three are those of functionals that match molecular beams, one of them RPBE), the mean absolute error was 0.41 eV (46% of the mean size) in rev-vdW-DF2, 0.50 (55%) in r²SCAN+rVV10, 0.35 (39%) in optB88-vdW and 0.16 (18%) in RPBE. On average rev-vdW-DF2 put the 7 from the gas 0.56 eV (77%) too low, the 5 splittings on the surface 0.29 eV (31%) too low and the 3 recombinations 0.28 eV (22%) too high. In rev-vdW-DF2, 29 differences between them of over 0.2 eV (0.87 on average) were 58% off, and 86% had the right sign. So rev-vdW-DF2 missed our pass mark (0.2 eV and 25%, with differences under 50% off and 85% right in sign). RPBE met it. Trends between faces are barely tested. No measured case had a halogen, a precursor or a large ligand, or was on Mo or a silicide.", "In all 26 whole reactions that were checked against tabulated enthalpies (of metal halides, carbonyls and RuO₄), all four methods put the way from the gaseous precursor to the film too far uphill, by a mean 1.6 to 1.9 eV a molecule (47% to 57% of the mean size). Their spread doesn't show this error, and how it's shared among the steps is unknown.", "That check is of clean faces. Among spectators only two values were checked, water's binding among O on Ru and CO's barrier to burning among O on Rh (with 0.44 of a layer, against the measured 0.5), and the mean absolute error was 0.18 eV (20% of the mean size) in rev-vdW-DF2, 0.33 (37%) in r²SCAN+rVV10, 0.18 (21%) in optB88-vdW and 0.27 (30%) in RPBE. These are too few for a pass.", "A lower arrangement may exist. A fragment that is no step's reactant has seldom had such a start.", "Of 161 random states and tops on covered faces, a search twice as long from another seed found one lower by over 0.1 eV for 29 (18%), by 1.12 eV at most, and only a higher one for 25. It found one for 1 of the 2 that had none.", "In 14 random cases with no spin in the narrower cells, VASP's r²SCAN+rVV10 gave the saddles' heights over their two ends within 0.008 eV of this program's on average (1.0% of their mean size), and 0.04 eV at worst."], "outcome": "The top is a saddle that was converged on DFT's forces, with a negative curvature along its mode. DFT relaxations from its two sides gave the structures before and after it. Those could stop at 0.05 eV/Å, so either may be a shelf and no true minimum.", "top_above_the_reactants_eV": {"covered": {"r²SCAN+rVV10": 0.15, "optB88-vdW": 0.06, "RPBE": 0.1}, "clean": {"r²SCAN+rVV10": 0.14, "optB88-vdW": 0.29, "RPBE": 0.36}}, "top_above_the_free_molecule_eV": {"covered": {"rev-vdW-DF2": -2.15, "r²SCAN+rVV10": -2.46, "optB88-vdW": -2.36, "RPBE": -0.29, "range": "2.17 eV, 120% of their mean size (0.31 eV without RPBE)", "signs": "agree"}, "clean": {"r²SCAN+rVV10": -1.84, "optB88-vdW": -1.43, "RPBE": 0.2}}, "rise_of_the_top_from_the_clean_face_eV": {"r²SCAN+rVV10": -0.62, "optB88-vdW": -0.93, "RPBE": -0.49, "signs": "agree"}, "rates": {"about": "By transition-state theory, at kT/h over the highest in free energy of the top and the two sides, with no tunnelling, diffusion or count of equivalent paths. Where two fragments meet, a constant is per site, and is to be multiplied by both coverages. The adsorbate's atoms vibrate harmonically on a rigid slab, with imaginary modes and those under 50 cm⁻¹ raised to that, which understates the entropy of what is loosely bound. They leave out the layer's own vibrations and the entropy of its arrangements. The products apart have no energy here, so no rise to them is counted.", "°C": [200, 300, 400], "forward": {"rev-vdW-DF2_zero_point_change_to_the_top_eV": 0.01, "rev-vdW-DF2_prefactor_over_the_top_at_300_°C_per_s": "2.1e+12", "log10_rate_constant_per_s": {"rev-vdW-DF2": [11.2, 11.4, 11.5], "r²SCAN+rVV10": [10.6, 10.9, 11.1], "optB88-vdW": [11.5, 11.7, 11.8], "RPBE": [11.1, 11.4, 11.5], "range": [0.9, 0.8, 0.7], "range_without_RPBE": [0.9, 0.8, 0.7]}}, "from_the_gas": {"about": "Of an ideal gas that is trapped at every collision, and then either leaves or takes this step, on 15 sites a nm². It assumes a free way to where the path begins, which may be a ready hole in the layer, so the real chance may be orders of magnitude lower.", "collisions_per_site_and_s_at_10_Pa": [7600.0, 6900.0, 6300.0], "log10_chance_per_collision_if_the_way_in_is_free": {"rev-vdW-DF2": [0.0, 0.0, 0.0], "r²SCAN+rVV10": [0.0, 0.0, 0.0], "optB88-vdW": [0.0, 0.0, 0.0], "RPBE": [-6.0, -6.3, -6.5], "range": [6.0, 6.3, 6.5], "range_without_RPBE": [0.0, 0.0, 0.0]}}}, "in_rev-vdW-DF2": {"apart": {"Al(C2H5)3*": "C to 1 Rh; Al to a spectator's F"}, "along_the_path": {"before": {"eV_against_the_top_on_the_structures_mesh": -0.09, "parting_Al1–C9_Å": 2.49, "bonded": "C to 1 Rh; Al to a spectator's F"}, "top": {"eV_against_the_top_on_the_structures_mesh": 0.0, "parting_Al1–C9_Å": 3.14, "bonded": "C to 1 Rh; Al to a spectator's F"}, "after": {"eV_against_the_top_on_the_structures_mesh": -0.79, "parting_Al1–C9_Å": 4.04, "bonded": "C to 1 Rh; Al to a spectator's F (×2)"}}, "at_the_top": {"bonds_to_the_slab_Å": {"C9–Rh(s)": [2.24]}, "own_bonds_Å": {"Al1–C2": 1.95, "C2–C5": 1.52, "C5–H7": 1.14, "C9–C12": 1.52, "Al1–C16": 1.94, "C16–C19": 1.54}, "bader_charge_e": 0.89, "bader_charges_e": {"Al1": 2.28, "C2": -0.69, "C5": 0.03, "C9": -0.17, "C12": 0.02, "C16": -0.72, "C19": 0.04}, "work_function_eV": {"the_layer_alone": 6.78, "with_it": 5.46}, "wavenumbers_cm-1": "48i 67 86 95 111 127 133 138 151 178 209 229 249 256 285 304 313 333 366 563 572 636 654 671 901 908 924 939 947 963 987 988 1021 1102 1150 1193 1203 1217 1234 1317 1350 1372 1373 1380 1390 1408 1429 1432 1444 1446 1457 2485 2887 2914 2917 2942 2950 2955 2971 2995 2995 3004 3032 3034 3045 3067", "to_the_nearest_spectators_Å": ["Al1–F(l) 1.76", "H10–F(l) 2.13", "H13–F(l) 2.27"], "structure_Å": "Al1 0.00 0.00 2.11; C2 -1.90 -0.12 2.53; H3 -2.04 -1.19 2.77; H4 -2.07 0.43 3.47; C5 -2.92 0.32 1.49; H6 -3.89 -0.18 1.60; H7 -2.59 0.06 0.43; H8 -3.10 1.40 1.50; C9 -0.48 2.71 0.60; H10 0.51 2.32 0.85; H11 -1.25 1.95 0.73; C12 -0.76 3.90 1.50; H13 0.06 4.63 1.48; H14 -0.83 3.54 2.54; H15 -1.71 4.40 1.28; C16 1.54 -0.06 3.29; H17 1.15 0.05 4.31; H18 1.94 -1.09 3.24; C19 2.69 0.93 3.03; H20 3.51 0.77 3.75; H21 2.36 1.98 3.13; H22 3.11 0.82 2.02; Rh(s) -0.48 2.81 -1.64; F(l) 0.41 0.02 0.39; F(l) 2.55 2.67 0.34; F(l) 1.35 6.03 0.25"}}, "notes": ["Al(C2H5)3* is bound differently on the clean face (Al to 1 Al and 2 Rh; C to 1 Rh), so the two faces' values are of unlike states.", "The two faces' tops are bound in unlike ways, so their difference includes a change of path."], "doubts": ["The barrier to getting through the layer from the gas has no estimate here, and may be what limits this step.", "Some of these results are doubtful; see the notes after them."], "notes_on_the_results": {"doubts": ["Al(C2H5)3*, with the layer, moves an atom of the slab by about 2.24 Å, so it doesn't simply lie on the face as that was cut.", "On PET-MAD 34 of 112 starts of Al(C2H5)3* broke up, so it may split where it reaches the slab, as most of those starts put it in a ready hole in the layer. Its state is only the lowest that stayed whole.", "The top, with the layer, moves an atom of the slab by about 2.22 Å, so it doesn't simply lie on the face as that was cut."]}, "run_times": ["a search for a fragment's layers with the learned potential PET-MAD (84 atoms): 1,673 s on 16 vCPUs (AMD EPYC).", "anneals by molecular dynamics, and relaxations with a learned potential, and not DFT (74 atoms): 95 s on one shared H100.", "relaxations with a learned potential, and not DFT (74 atoms): 2 s on one shared H100.", "rev-vdW-DF2 relaxation of a slab in our DFT code, 5 runs (74 atoms): 67 to 109 s each on 16 vCPUs (AMD EPYC).", "rev-vdW-DF2 single point on a slab in our DFT code, with a search for lower electronic states, 6 runs (74 to 96 atoms): 14 to 785 s each on 16 vCPUs (AMD EPYC, Intel Xeon).", "a search for a fragment's poses with the learned potential PET-MAD (86 atoms): 1,067 s on 16 vCPUs (AMD EPYC).", "a search for a step's saddles with the learned potential PET-MAD, 2 runs (86 to 96 atoms): 948 to 2,310 s each on 16 vCPUs (AMD EPYC, Intel Xeon).", "a search for a fragment's poses among spectators with the learned potential PET-MAD (96 atoms): 1,861 s on 16 vCPUs (AMD EPYC).", "rev-vdW-DF2 search for a saddle and its ends in our DFT code, with the learned potential PET-MAD choosing the steps (96 atoms): 749 s on 16 vCPUs (Intel Xeon).", "r²SCAN+rVV10 single point on a slab in our DFT code, with a search for lower electronic states, 3 runs (74 to 96 atoms): 87 to 325 s each on 16 vCPUs (AMD EPYC, Intel Xeon).", "optB88-vdW single point on a slab in our DFT code, with a search for lower electronic states, 3 runs (74 to 96 atoms): 94 to 153 s each on 16 vCPUs (Intel Xeon).", "RPBE single point on a slab in our DFT code, with a search for lower electronic states, 3 runs (74 to 96 atoms): 40 to 108 s each on 16 vCPUs (Intel Xeon).", "rev-vdW-DF2 force constants of an adsorbate by finite differences in our DFT code, 4 runs (96 atoms): 339 to 651 s each on 16 vCPUs (AMD EPYC, Intel Xeon)."]}